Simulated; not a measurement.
{"material": "amorphous SiO₂/largely crystalline HfO₂ with an oxide layer of 50% Ca and 50% Ta", "family": "dipole layers between amorphous silica and largely crystalline hafnia", "design": {"dopant": "Ta", "codopant": "Ca", "share": 50}, "added_cations_1e14_per_cm2": {"Ca": 3.63, "Ta": 3.63}, "method": "Learned potentials made this structure. NEP89 quenched the two films, and PET-MAD relaxed them, and then, with every mass set to 25 u, melted the middle of the stack at 5000 K, held it at 3200 K for 4.5 ps, cooled it to 1400 K in 9 ps and then to 100 K, and relaxed it. r²SCAN at 500 eV (PAW, Γ point, dipole correction) then relaxed it for up to 12 steps, towards 0.12 eV/Å. Atoms tagged 0 stayed where the potentials put them, and those tagged 2 moved as one body. The undoped stacks' and crystalline oxides' values were calculated beforehand in the DFT code, with the same PAW files. A threshold shift is the vacuum step of a blank, which is the same stack with a layer of HfO₂, less this stack's.", "check_against_measurements": "This method missed its check: for six elements, differences between mean shifts were 0.32 V off, where 0.25 was allowed and predicting no change gives 0.44. That supports a large change's direction, and not its size. The other quantities are unchecked. No measured shift was compared for Ca.", "limits": "There is no silicon channel, gate metal or fixed charge, and the layer was put at the interface by hand. The potentials have no explicit long-range electrostatics. PET-MAD's energies favour large dipoles more than r²SCAN's do, so it probably exaggerates differences between layers. The slab's free faces can set its gap. The melt's height is fixed by an assumed volume for each oxide, which the added thickness mostly repeats.", "note": "This is one small glass. Its step scatters from glass to glass by 0.6 to 1.2 V, depending on the layer, so only the mean of many is a prediction. A state's shares are as the DFT code divides it among the atoms, and another division would give other shares.", "zero_of_the_shifts": "The blank only adds HfO₂ to HfO₂, which should shift nothing, yet its vacuum step lies 0.26 ± 0.05 V from that of the stack with no layer, for an unknown cause. So the zero of these shifts is unsure by about that much, and those from the blank were mostly more negative than the measured ones.", "threshold_shift_of_all_cells_V": {"mean": -0.554, "standard_error": 0.076, "cells": 128, "mean_from_the_stack_with_no_layer": -0.289}, "r2SCAN": {"vacuum_step_hafnia_less_silica_eV": -1.157, "slab_gap_eV": 3.444, "highest_filled_state_shares": {"Si": 0.0, "O": 0.96, "Hf": 0.04, "Ta": 0.0, "Ca": 0.0}, "lowest_empty_state_shares": {"Si": 0.03, "O": 0.33, "Hf": 0.0, "Ta": 0.62, "Ca": 0.01}, "threshold_shift_V": -1.245, "largest_force_left_eV_per_angstrom": 0.071, "dopants": {"Ca": {"effective_coordination_number": 4.43, "oxygen_bond_angstrom": 2.346, "share_of_its_oxygens_on_Si": 0.5, "share_of_its_oxygens_on_Hf": 0.44}, "Ta": {"effective_coordination_number": 5.05, "oxygen_bond_angstrom": 1.936, "share_of_its_oxygens_on_Si": 0.33, "share_of_its_oxygens_on_Hf": 0.44}}, "Si_O_Si_bridges": 42, "oxygens_on_one_Si": 12, "O_O_bonds": 0}, "structure_from_the_learned_potentials": {"cell_angstrom": [10.5, 10.5, 29.0], "elements": "Si O O O O O Si Si Si O O Si O O O O Si O Si O O Si Si O O O Si O O Si O O Si Si O Si O Si O O Si Si Si O O O O O Si O O O O O O O O O Si O O O Si O Si O Si O O O Si O Hf Hf Hf O O O O O O O O O O O O Hf Hf Hf O O Hf Hf Hf O Hf Hf O Hf Hf O O O O O Hf O O O Hf Hf O Hf O O O Hf O Hf O O O O O O O O Hf O O O O O O Hf Hf Hf O Hf O O O O O Ta O O O O O O Ca Ca O Ca Ta Ta Ta O O Ca O O O O", "tags": "1110001011101001010110000001010001111000110010010101001010110110100101012222112221122111111211222121212111221111211122122111122222122121222111221111111111111111111111", "positions_angstrom": [[9.733, 5.816, 11.183], [8.977, 5.319, 9.842], [4.639, 10.158, 9.838], [1.648, 9.165, 5.554], [3.771, 7.743, 5.176], [7.476, 1.032, 5.817], [9.778, 0.464, 13.67], [8.667, 5.42, 8.23], [6.019, 4.655, 12.272], [8.611, 1.628, 13.797], [5.821, 3.972, 10.804], [5.131, 8.196, 5.963], [0.674, 8.884, 11.957], [7.151, 5.95, 8.11], [3.136, 3.356, 7.119], [7.13, 9.227, 9.983], [9.757, 3.975, 6.208], [6.428, 6.158, 12.263], [4.71, 3.02, 7.091], [4.405, 1.88, 11.24], [2.027, 4.458, 9.224], [0.182, 9.459, 6.17], [2.316, 7.725, 5.872], [6.136, 0.165, 7.839], [9.752, 8.157, 5.832], [8.655, 4.036, 7.396], [6.038, 0.501, 6.279], [2.551, 0.052, 11.36], [9.465, 2.635, 5.402], [2.263, 5.711, 10.267], [4.958, 1.707, 6.153], [1.26, 6.576, 5.453], [10.224, 6.617, 6.017], [4.147, 0.221, 11.273], [0.351, 0.933, 12.56], [5.489, 2.53, 10.168], [4.735, 4.4, 13.341], [5.891, 5.716, 7.121], [1.317, 1.88, 8.421], [0.708, 3.971, 6.925], [6.238, 10.386, 9.419], [1.343, 4.183, 15.115], [0.189, 0.71, 8.579], [9.818, 6.382, 7.589], [8.921, 6.186, 17.321], [0.458, 9.828, 7.746], [9.933, 0.17, 5.454], [6.642, 1.364, 10.165], [9.016, 1.282, 6.17], [0.024, 0.258, 15.068], [6.062, 6.858, 5.947], [0.149, 0.281, 10.118], [9.345, 1.273, 7.791], [4.539, 5.926, 8.013], [3.135, 7.026, 9.77], [2.402, 7.455, 7.482], [9.144, 7.229, 11.807], [9.585, 5.311, 5.279], [0.972, 10.4, 11.461], [3.128, 5.257, 11.556], [4.741, 8.423, 7.534], [3.262, 6.441, 14.094], [9.958, 8.249, 12.822], [5.104, 2.772, 8.635], [3.264, 5.129, 13.148], [5.697, 9.625, 5.456], [1.774, 3.389, 7.99], [0.786, 6.092, 10.835], [5.662, 4.224, 6.521], [8.123, 4.494, 15.22], [3.788, 7.325, 8.289], [5.088, 10.12, 12.434], [4.48, 4.446, 23.384], [7.98, 9.699, 23.402], [6.229, 1.782, 22.288], [7.98, 0.667, 22.01], [3.592, 4.645, 19.045], [5.644, 2.189, 15.232], [6.231, 8.404, 23.772], [4.481, 3.193, 21.799], [7.983, 8.448, 21.817], [3.292, 0.799, 16.019], [6.217, 2.3, 20.188], [6.227, 5.594, 23.817], [6.226, 0.348, 23.824], [5.169, 2.971, 17.636], [6.191, 9.922, 20.489], [9.396, 4.203, 17.073], [4.613, 6.493, 18.919], [6.54, 8.287, 16.878], [4.977, 8.436, 18.431], [4.48, 0.666, 22.002], [10.03, 7.418, 16.187], [1.986, 5.079, 17.766], [4.479, 9.701, 23.399], [0.979, 0.667, 22.003], [0.979, 4.448, 23.39], [8.026, 6.362, 19.198], [4.482, 8.446, 21.816], [4.371, 9.633, 19.864], [7.978, 4.446, 23.388], [5.155, 8.139, 15.346], [2.73, 0.35, 23.82], [8.267, 8.421, 15.925], [6.216, 6.558, 20.166], [2.643, 1.965, 20.171], [2.731, 7.036, 22.297], [9.726, 3.154, 23.763], [9.795, 1.891, 20.194], [8.486, 2.49, 17.307], [4.384, 2.756, 19.534], [1.011, 8.143, 19.578], [9.733, 8.407, 23.773], [8.086, 9.613, 20.022], [0.493, 3.87, 18.15], [1.004, 0.93, 17.582], [7.98, 5.922, 22.004], [9.729, 1.785, 22.292], [2.804, 8.882, 17.069], [9.731, 7.038, 22.298], [2.731, 5.595, 23.817], [2.185, 8.986, 14.703], [10.192, 9.766, 19.736], [9.671, 7.114, 20.16], [0.992, 6.807, 18.067], [2.731, 3.155, 23.755], [0.975, 3.194, 21.806], [9.731, 0.35, 23.824], [2.73, 1.784, 22.286], [7.979, 3.195, 21.802], [8.29, 4.417, 18.925], [9.729, 5.595, 23.818], [0.981, 5.919, 22.003], [7.769, 8.325, 18.572], [0.98, 8.445, 21.816], [8.061, 2.463, 19.38], [0.98, 9.701, 23.398], [6.23, 7.037, 22.296], [6.228, 3.152, 23.757], [0.985, 0.913, 19.536], [2.267, 9.815, 19.755], [0.216, 9.058, 17.028], [4.481, 5.92, 21.999], [2.73, 8.407, 23.77], [3.543, 6.338, 16.936], [8.841, 3.617, 13.788], [9.576, 4.686, 12.398], [8.99, 9.588, 13.134], [1.985, 4.253, 13.635], [4.444, 0.811, 18.664], [10.299, 7.493, 14.176], [6.269, 10.34, 16.634], [8.896, 0.238, 16.808], [6.69, 8.293, 11.876], [2.507, 3.847, 16.171], [6.16, 1.428, 13.243], [3.388, 7.734, 15.55], [4.991, 1.231, 16.714], [1.688, 10.174, 16.224], [0.642, 5.49, 15.874], [2.922, 7.258, 20.042], [5.591, 4.41, 15.928], [7.102, 3.567, 12.923], [10.461, 3.289, 14.951], [6.196, 6.274, 17.54], [7.912, 0.578, 18.777]]}, "structure_after_r2SCAN": {"cell_angstrom": [10.5, 10.5, 29.0], "elements": "Si O O O O O Si Si Si O O Si O O O O Si O Si O O Si Si O O O Si O O Si O O Si Si O Si O Si O O Si Si Si O O O O O Si O O O O O O O O O Si O O O Si O Si O Si O O O Si O Hf Hf Hf O O O O O O O O O O O O Hf Hf Hf O O Hf Hf Hf O Hf Hf O Hf Hf O O O O O Hf O O O Hf Hf O Hf O O O Hf O Hf O O O O O O O O Hf O O O O O O Hf Hf Hf O Hf O O O O O Ta O O O O O O Ca Ca O Ca Ta Ta Ta O O Ca O O O O", "tags": "1110001011101001010110000001010001111000110010010101001010110110100101012222112221122111111211222121212111221111211122122111122222122121222111221111111111111111111111", "positions_angstrom": [[9.745, 5.809, 11.152], [8.989, 5.283, 9.826], [4.647, 10.153, 9.805], [1.648, 9.165, 5.554], [3.771, 7.743, 5.176], [7.476, 1.032, 5.817], [9.775, 0.434, 13.601], [8.667, 5.42, 8.23], [6.016, 4.629, 12.239], [8.593, 1.576, 13.686], [5.806, 3.974, 10.765], [5.131, 8.196, 5.963], [0.686, 8.859, 11.904], [7.151, 5.95, 8.11], [3.136, 3.356, 7.119], [7.145, 9.231, 9.988], [9.757, 3.975, 6.208], [6.426, 6.131, 12.255], [4.71, 3.02, 7.091], [4.413, 1.853, 11.227], [2.009, 4.468, 9.201], [0.182, 9.459, 6.17], [2.316, 7.725, 5.872], [6.136, 0.165, 7.839], [9.752, 8.157, 5.832], [8.655, 4.036, 7.396], [6.038, 0.501, 6.279], [2.556, 0.03, 11.305], [9.465, 2.635, 5.402], [2.265, 5.713, 10.237], [4.958, 1.707, 6.153], [1.26, 6.576, 5.453], [10.224, 6.617, 6.017], [4.149, 0.193, 11.244], [0.377, 0.911, 12.526], [5.487, 2.52, 10.159], [4.729, 4.354, 13.293], [5.891, 5.716, 7.121], [1.317, 1.88, 8.421], [0.708, 3.971, 6.925], [6.25, 10.382, 9.415], [1.33, 4.066, 14.985], [0.189, 0.71, 8.579], [9.818, 6.382, 7.589], [8.914, 6.062, 17.212], [0.458, 9.828, 7.746], [9.933, 0.17, 5.454], [6.647, 1.36, 10.162], [9.016, 1.282, 6.17], [0.006, 0.217, 15.001], [6.062, 6.858, 5.947], [0.133, 0.276, 10.108], [9.345, 1.273, 7.791], [4.539, 5.926, 8.013], [3.135, 7.039, 9.769], [2.402, 7.455, 7.482], [9.13, 7.224, 11.734], [9.585, 5.311, 5.279], [0.982, 10.376, 11.427], [3.155, 5.193, 11.475], [4.741, 8.423, 7.534], [3.173, 6.358, 13.977], [9.966, 8.218, 12.754], [5.104, 2.772, 8.635], [3.242, 5.035, 13.063], [5.697, 9.625, 5.456], [1.774, 3.389, 7.99], [0.799, 6.1, 10.822], [5.662, 4.224, 6.521], [8.13, 4.436, 15.125], [3.788, 7.325, 8.289], [5.093, 10.073, 12.388], [4.475, 4.282, 23.234], [7.975, 9.534, 23.252], [6.225, 1.617, 22.137], [7.975, 0.502, 21.859], [3.59, 4.505, 18.885], [5.641, 2.085, 15.111], [6.227, 8.24, 23.621], [4.476, 3.029, 21.649], [7.979, 8.284, 21.666], [3.3, 0.675, 15.9], [6.206, 2.161, 20.048], [6.223, 5.429, 23.666], [6.222, 0.183, 23.673], [5.185, 2.836, 17.508], [6.191, 9.789, 20.372], [9.37, 4.073, 16.962], [4.601, 6.357, 18.787], [6.516, 8.147, 16.742], [4.957, 8.302, 18.302], [4.475, 0.501, 21.852], [10.019, 7.297, 16.084], [1.976, 4.972, 17.627], [4.475, 9.536, 23.248], [0.975, 0.503, 21.852], [0.975, 4.283, 23.239], [8.025, 6.226, 19.071], [4.478, 8.281, 21.665], [4.376, 9.519, 19.728], [7.974, 4.281, 23.237], [5.124, 8.028, 15.212], [2.725, 0.186, 23.67], [8.242, 8.269, 15.792], [6.203, 6.415, 20.02], [2.654, 1.817, 20.029], [2.727, 6.872, 22.146], [9.722, 2.99, 23.612], [9.786, 1.751, 20.047], [8.472, 2.355, 17.178], [4.378, 2.621, 19.397], [1.008, 8.016, 19.431], [9.728, 8.242, 23.622], [8.079, 9.471, 19.888], [0.483, 3.776, 18.018], [1.042, 0.83, 17.492], [7.976, 5.757, 21.854], [9.724, 1.62, 22.141], [2.742, 8.749, 16.965], [9.727, 6.873, 22.147], [2.727, 5.43, 23.667], [2.186, 8.93, 14.585], [10.187, 9.631, 19.598], [9.674, 6.97, 20.008], [0.964, 6.704, 17.892], [2.726, 2.99, 23.604], [0.971, 3.03, 21.655], [9.726, 0.185, 23.673], [2.725, 1.619, 22.135], [7.975, 3.03, 21.652], [8.273, 4.28, 18.798], [9.725, 5.43, 23.667], [0.977, 5.754, 21.853], [7.743, 8.19, 18.434], [0.976, 8.28, 21.665], [8.048, 2.329, 19.259], [0.975, 9.537, 23.248], [6.226, 6.872, 22.145], [6.224, 2.988, 23.606], [0.984, 0.773, 19.436], [2.27, 9.674, 19.641], [0.17, 8.966, 16.893], [4.477, 5.755, 21.848], [2.725, 8.242, 23.619], [3.535, 6.227, 16.794], [8.845, 3.568, 13.696], [9.595, 4.678, 12.35], [9.0, 9.554, 13.068], [1.979, 4.12, 13.506], [4.455, 0.678, 18.525], [10.315, 7.427, 14.08], [6.281, 10.212, 16.517], [8.855, 0.097, 16.698], [6.712, 8.262, 11.874], [2.495, 3.731, 16.041], [6.212, 1.365, 13.136], [3.355, 7.642, 15.426], [5.0, 1.107, 16.582], [1.67, 10.081, 16.125], [0.639, 5.383, 15.721], [2.893, 7.082, 19.887], [5.536, 4.309, 15.828], [7.099, 3.523, 12.851], [10.45, 3.172, 14.836], [6.176, 6.142, 17.393], [7.898, 0.446, 18.66]]}, "run_times": ["melt and quench of 2 cells with the learned potential PET-MAD, 64 runs (166 atoms): 2,098 to 5,606 s each on 4 vCPUs (AMD EPYC, Intel Xeon).", "r²SCAN relaxation, 128 runs (166 atoms): 123 to 838 s each on 16 vCPUs (AMD EPYC, Intel Xeon).", "HSE06 single point, 4 runs (166 atoms): 647 to 908 s each on 16 vCPUs (AMD EPYC, Intel Xeon)."]}